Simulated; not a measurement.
{"formula": "Sc4Co2Ga5", "space_group": "P2/m", "property": "plasma frequency and Fermi velocity", "method": {"name": "r²SCAN", "program": "The DFT code and BoltzTraP2 26.3.1", "known_error": "In our tests on 28 metals, its plasma frequencies missed the measured ones by 13% in the median and were mostly too high, most of all in the magnets Fe and FeSn, at 1.7 and 2.6 times the measured."}, "notes": ["BoltzTraP2 interpolated the bands from 2170 irreducible k-points. The sums over the Fermi surface are at 300 K, without spin–orbit coupling. The plasma frequency is Drude's, unscreened. All electrons are taken to have one mean free path λ, which isn't calculated. Correlations that make electrons heavier are left out.", "These are the figures of the magnetic order that is given, and can change much with that order.", "The remaining notes are on the crystal's structure and ground state.", "r²SCAN puts the magnetic metals Cr, Fe and Co too low in energy beside many of their compounds, so one that has been made can seem unstable, most of all where that element is among its competing phases.", "r²SCAN can give a metal moments that are too large, or that the real one lacks, and can choose the wrong order."], "caution": "The crystal's structure or ground state is in some doubt; see the notes after the results.", "values": {"plasma_frequency_eV": 3.81, "rms_fermi_velocity_1e5_m_per_s": 4.34, "resistivity_times_mean_free_path_1e-16_ohm_m2": 16.5, "lowest_plasma_frequency_eV": 2.72, "highest_plasma_frequency_eV": 5.15, "resistivity_times_mean_free_path_along_best_axis_1e-16_ohm_m2": 9.48, "resistivity_times_mean_free_path_along_worst_axis_1e-16_ohm_m2": 29.4, "spin_polarisation_of_current_percent": 18}, "structure": {"cell": {"a": 6.8, "b": 3.207, "c": 8.71, "beta": 94.71}, "sites": [["Sc", "2m", 0.2529, 0, 0.5552], ["Sc", "2m", 0.335, 0, 0.1384], ["Co", "2n", 0.4386, 0.5, 0.3688], ["Ga", "1b", 0, 0.5, 0], ["Ga", "2n", 0.0602, 0.5, 0.3053], ["Ga", "2n", 0.3144, 0.5, 0.8408]], "relaxed_in": "r²SCAN", "starting_structure": "a calculated one from the Alexandria database"}, "ground_state": {"method": "r²SCAN", "program": "dft", "energy_above_hull_meV_per_atom": 114, "magnetic_order": "ferromagnetic", "kind_of_order_is_decided_in_this_method": false}, "notes_on_the_results": {"notes": ["The plasma frequency is 5.15 eV along b, 3.08 at 15° from the normal to the ab plane and 2.72 at 15° from a, with a root mean square of 3.81.", "The resistivity times λ is 9.48 × 10⁻¹⁶ Ω m² along b, 23.8 at 15° from the normal to the ab plane and 29.4 at 15° from a, with a harmonic mean of 16.5.", "The mean plasma frequency is 2.92 eV for the majority spin and 2.44 eV for the minority spin, which add in squares. In these sums the two spins have 0.21 and 0.30 states per eV and atom, with root-mean-square velocities of 5.18 and 3.64 × 10⁵ m/s. With one relaxation time, the current's spin polarisation is 18%, in favour of the majority spin.", "The remaining notes are on the crystal's structure and ground state.", "The magnetic order is undecided, since the lowest states are too close to rank with confidence."]}, "run_times": {"this_property": ["r²SCAN single point with band energies, 9 runs (11 atoms, 480 k-points, spin-polarised): from 30 s to 67 s (both of those: bands at 320 k-points) on 16 vCPUs, summing to 6.6 min.", "BoltzTraP2, band interpolation and Boltzmann transport, 4 runs (11 atoms): from 4 s (14 bands, 116 irreducible k-points) to 24 s (15 bands, 2,170 irreducible k-points) on 4 vCPUs (AMD EPYC), summing to 41 s.", "Together these used 1.8 vCPU-hours."]}}